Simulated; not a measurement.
{"formula": "MnPaReO6", "space_group": "P-31c", "property": "relaxed structure and formation energy", "method": {"name": "r²SCAN+U (U = 1.7 eV on Mn)", "program": "dft", "known_error": "On oxides and halides with a U in our tests, it missed measured formation enthalpies by 0.03 eV per atom and volumes by 1% on average."}, "notes": ["A learned potential took the relaxation's first steps, and DFT finished it. No distortion of lower symmetry was looked for, except any that an order of spins or orbitals brings, so the crystal may be unstable against one.", "The values with spin–orbit coupling rest on a further run, with no atom moved and the spins started along c. All the others leave it out. With Pa to Cm we haven't tested the coupling's effect on the formation energy against measurement, and it can differ much between functionals and between programs.", "The hull is built from a list of measured and predicted phases of these elements, in the same method. Most of those were relaxed by a learned potential and then loosely by DFT, which in a few left the potential's cell as it was.", "The energies of the metals with a U, and of O₂, F₂ and Cl₂, each have a shift that is fitted to measured formation enthalpies.", "Our list of phases has no other structure of this formula, so none was compared.", "Few compounds of Pa have been made, so a missing competing phase is likelier than usual.", "Protactinium has no stable isotope, so this crystal is radioactive.", "The magnetic orders were compared without spin–orbit coupling, which is strong on Re, and can change which is lowest.", "r²SCAN+U can choose the wrong magnetic order, or give one to a crystal that really has none."], "caution": "Some of these results are doubtful; see the notes after them.", "structure": {"cell": {"a": 5.444, "c": 8.973}, "sites": [["Mn", "2b", 0, 0, 0], ["Pa", "2c", "1/3", "2/3", 0.25], ["Re", "2d", "2/3", "1/3", 0.25], ["O", "12i", 0.031, 0.3615, 0.6313]], "relaxed_in": "r²SCAN+U (U = 1.7 eV on Mn)", "before_relaxation": {"source": "a calculated one from the Alexandria database", "space_group": "P-31c", "cell": {"a": 5.486, "c": 9.135}, "sites": [["Mn", "2b", 0, 0, 0], ["Pa", "2c", "1/3", "2/3", 0.25], ["Re", "2d", "2/3", "1/3", 0.25], ["O", "12i", 0.0292, 0.3612, 0.6325]]}}, "values": {"formation_energy_eV_per_atom": -2.56, "energy_above_hull_meV_per_atom": 159, "band_gap_eV": 0.38, "gap_is_direct": false, "least_direct_gap_eV": 0.49, "density_g_per_cm3": 8.19, "volume_Å3_per_atom": 12.79, "magnetic_order": "ferrimagnetic", "kind_of_order_is_decided_in_this_method": false, "net_moment_μB_per_formula_unit": 3.0, "formation_energy_with_spin_orbit_eV_per_atom": -2.565, "band_gap_with_spin_orbit_eV": 0.38, "dimensions_of_bonding": 3, "is_polar": false, "nearest_neighbours_Å": {"Re–O": 1.97, "Pa–O": 2.19, "Mn–O": 2.23}, "neighbours": {"Mn": "6 O at 2.23 Å [MnO₆ octahedron, angles 85 to 95°]", "Pa": "6 O at 2.19 Å [PaO₆ octahedron, angles 77 to 98°]", "Re": "6 O at 1.97 Å [ReO₆ octahedron, angles 86 to 93°]", "O": "1 Re at 1.97 Å, 1 Pa at 2.19 Å and 1 Mn at 2.23 Å"}, "shortest_distances_of_other_pairs_Å": {"Pa–Re": 3.14, "Mn–Pa": 3.86, "Mn–Re": 3.86}, "lowest_mixture_of_other_formulas": [{"formula": "MnPa2O6", "space_group": "C2/c", "share_of_atoms": 0.5, "formation_energy_eV_per_atom": -3.568, "structure_is_from": "our own calculations"}, {"formula": "ReO2", "space_group": "Pbcn", "share_of_atoms": 0.25, "formation_energy_eV_per_atom": -1.743, "structure_is_from": "the Materials Project"}, {"formula": "MnRe2O8", "space_group": "P-3m1", "share_of_atoms": 0.153, "formation_energy_eV_per_atom": -1.958, "structure_is_from": "the Materials Project"}, {"formula": "Mn3O4", "space_group": "I4_1/amd", "share_of_atoms": 0.097, "formation_energy_eV_per_atom": -2.061}], "energy_above_that_mixture_meV_per_atom": 159}, "notes_on_the_results": {"notes": ["Through its 6 O, Mn shares corners with 6 Pa and 6 Re. Through its 6 O, Pa shares edges with 3 Re, and corners with 6 Mn. Through its 6 O, Re shares edges with 3 Pa, and corners with 6 Mn.", "The formation energy is relative to Mn's fitted energy, tetragonal Pa, hcp Re and O₂'s fitted energy.", "The magnetic order is undecided, since the states that were compared may fill their orbitals differently.", "A distortion to a lower symmetry strains the crystal by up to 0.6% and shifts atoms by up to 0.05 Å, which is averaged out in the structure that is given. Before that averaging, Mn has 6 O at 2.17 to 2.30 Å; Re has 6 O (2 at 1.93, 2 at 1.95 and 2 at 2.02 Å).", "Occupations of the d shells' natural orbitals, out of 1 for each spin, with U = 1.7 eV on Mn: Mn, majority 1.00, 0.99 × 2, 0.97 × 2 and minority 0.09, 0.08, 0.03, 0.02 × 2.", "The electrons with a U may settle in several states, and this is the lowest that a search found in this cell.", "The band gap is indirect, from Γ to L. Both edges of the gap belong to the minority spin. The least direct gap within one spin lies at a point near k = (0.33, 0.07, 0.47). Here k is in the reciprocal axes of the conventional cell.", "Spin–orbit coupling changes the gap by at most a third, and on average narrows the direct gaps by under a third of the least one, so the bands are taken not to be inverted by it.", "The crystal has moments on Re, which has no U, and in our tests on such compounds the gap in r²SCAN+U was typically a third of HSE06's."]}, "run_times": {"relaxation_and_ground_state": ["The learned potential PET-OMat, first guess at the structure, which DFT may not use (18 atoms): 9 s on 4 vCPUs (Intel Xeon).", "r²SCAN+U single point, 10 runs (spin-polarised): from 34 s to 8.2 min (both of those: 18 atoms, 48 k-points) on 4 vCPUs (Intel Xeon), summing to 20 min.", "r²SCAN+U single point, 50 runs (spin-polarised): from 14 s (18 atoms, 81 k-points, light settings) to 7.3 min (72 atoms, 20 k-points, light settings) on 16 vCPUs, summing to 81 min.", "r²SCAN+U search for the lowest filling of the orbitals, 3 runs (spin-polarised, light settings): from 55 s (36 atoms, 6 k-points) to 4.5 min (18 atoms, 12 k-points) on 4 vCPUs (Intel Xeon), summing to 6.6 min.", "r²SCAN+U relaxation, 11 runs (spin-polarised): from 83 s (18 atoms, 245 k-points, 4 steps) to 14 min (18 atoms, 81 k-points, 21 steps) on 16 vCPUs, summing to 79 min.", "r²SCAN+U single point with band energies, 3 runs (18 atoms, spin-polarised): from 41 s (48 k-points, bands at 18 k-points) to 2.3 min (180 k-points, bands at 164 k-points) on 16 vCPUs (Intel Xeon), summing to 4.3 min.", "r²SCAN+U+SOC single point with band energies, 2 runs (18 atoms, 48 k-points): 3.6 min (bands at 18 k-points) and 20 min (with a search for the band edges over many further k-points) on 16 vCPUs (Intel Xeon).", "Together these used 52 vCPU-hours."]}}